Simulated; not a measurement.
{"formula": "Na3UF7", "space_group": "Cm", "property": "magnetic ordering temperature, exchange couplings and magnons", "method": {"name": "r²SCAN+U (U = 1 eV on uranium) fit to collinear orders' energies, with a classical Monte Carlo", "program": "The DFT code and UppASD 6.0.2", "known_error": "Our tests had too few crystals with such spins to give its error."}, "notes": ["These values belong to the calculated collinear order, which may well not be the real one, and another order would have others.", "The couplings are from the energies of collinear orders, with the relaxed crystal held. 10 runs were made, in cells of up to 22 atoms. The k-meshes have 30 to 36 points. The order's distortion, which is averaged out of the structure, is left out of these runs too. It lowers the calculated order, so the model can understate that order's stability and its ordering temperature.", "The remaining notes are on the crystal's structure and ground state.", "The ground state's moments on uranium are the spins alone, without the orbital moments that spin–orbit coupling brings. The real moments on uranium, and their order, may be quite different, or they may vanish.", "In our tests on UO₂, CeO₂ and CeF₃, the gap in r²SCAN+U was about 1 to 3 eV too narrow (against the measured gaps in Chen and Kaltsoyannis, J. Phys. Chem. C 126, 11426, 2022; Lukens et al., Chemical Science, 2023; and Itoh et al., Journal of Luminescence, 2009).", "With spin–orbit coupling a gap in r²SCAN+U is usually too narrow, so it needn't be nearer the real one than the gap without.", "r²SCAN+U can choose the wrong magnetic order, or give one to a crystal that really has none."], "caution": "The crystal's structure or ground state is in some doubt; see the notes after the results.", "values": {"curie_temperature_K": null}, "structure": {"cell": {"a": 7.677, "b": 8.149, "c": 6.431, "beta": 123.84}, "sites": [["Na", "2a", 0, 0, 0], ["Na", "4b", 0.0364, 0.2677, 0.5977], ["U", "2a", 0.49, 0, 0.0635], ["F", "2a", 0.1337, 0, 0.7652], ["F", "2a", 0.3537, 0, 0.292], ["F", "2a", 0.6638, 0, 0.8791], ["F", "4b", 0.19, 0.3159, 0.3541], ["F", "4b", 0.4044, 0.2413, 0.8597]], "relaxed_in": "r²SCAN+U (U = 1 eV on uranium)", "starting_structure": "a calculated one from the Alexandria database"}, "ground_state": {"method": "r²SCAN+U", "program": "dft", "energy_above_hull_meV_per_atom": 50, "magnetic_order": "ferromagnetic", "kind_of_order_is_decided_in_this_method": false}, "notes_on_the_results": {"notes": ["Because of the f moments of U, none of the figures below is given as a value.", "They are fitted to E = −Σ J e·e over pairs of unit vectors, so a positive J favours parallel spins. There are 5 couplings, out to 7.7 Å, which take in those of longer bonds. They have as many terms as there are energies, so nothing tests the fit. The spins are U 2.0 μB, by the orders' net moments. Spin–orbit coupling is left out, and the functional describes the f moments of U badly, so what follows may be far from the truth.", "No coupling reaches 0.01 meV, so its spins are as good as free, and there are no values.", "The remaining notes are on the crystal's structure and ground state.", "The magnetic order is undecided, since the lowest states are too close to rank with confidence.", "An order of the f orbitals strains the crystal by up to 0.5% and shifts atoms by up to 0.06 Å, which is averaged out in the structure that is given."]}, "run_times": {"this_property": ["r²SCAN+U single point, 8 runs (22 atoms, spin-polarised): from 80 s (32 k-points) to 3.0 min (36 k-points) on 16 vCPUs (Intel Xeon), summing to 16 min.", "r²SCAN+U single point, 2 runs (22 atoms, 30 k-points, spin-polarised): 6.0 to 6.3 min each on 4 vCPUs (Intel Xeon).", "Together these used 5.2 vCPU-hours."]}}